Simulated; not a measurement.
{"formula": "Sc3Cu3Zn8", "space_group": "Immm", "property": "optical response and colour of a metal", "method": {"name": "r²SCAN", "program": "dft", "known_error": "In our tests on 21 metals, its reflectance near 633 nm missed the measured one by 4 percentage points in the median, but by 19 to 28 in copper, TiN and AuAl₂, and in an earlier test by 38 in VN."}, "notes": ["The spectrum is that of independent particles, without local fields or spin–orbit coupling. The free electrons' damping isn't calculated, but taken as 0.1 eV. The transitions between bands are smeared by 0.1 eV, and their lifetimes, which would smooth peaks and dips, are left out.", "A reflectance is a flat surface's at normal incidence, and the colour is that of its mirror reflection in daylight. They and ε are means over polarisations. The film is free-standing and has that mean ε, and the sunlight is AM1.5G. The sphere is far smaller than the wavelength, and a value for a range is a mean over photon energy.", "r²SCAN puts the filled d bands of Cu too high, so any transitions from them begin too low, in a true metal by some tenths of an eV.", "The lowest plasmon is taken as the first energy at which ε₁ rises through zero with an ε₂ under 2, or under 5 if that zero is sharp. The strongest peak of energy loss can lie far higher. Over 8 eV ε₁ often grazes zero, so the plasmon can be many eV wide, and another zero could have counted. Its energy hasn't been tested against measurement."], "values": {"unscreened_plasma_energy_of_free_electrons_eV": 4.2, "least_unscreened_plasma_energy_over_polarisations_eV": 3.92, "polarisation_of_plasmon_and_onset": "along a", "lowest_plasmon_eV": 13.19, "interband_onset_eV": null, "reflectance_percent": {"450 nm": 48, "550 nm": 57, "633 nm": 66, "650 nm": 67}, "permittivity_at_633_nm": {"ε1": -10, "ε2": 15}, "interband_ε2": {"0.5 eV": 87, "0.75 eV": 56, "1 eV": 47, "1.25 eV": 37, "1.5 eV": 24, "2 eV": 14, "3 eV": 8.5, "5 eV": 8.4}, "plasmonic_quality_−ε1/ε2_at_633_nm": 0.69, "colour_CIELAB": {"L*": 81, "a*": 2, "b*": 10, "C*": 10}, "sunlight_absorbed_by_an_opaque_piece_percent": 34, "daylight_through_a_10_nm_film_percent": 33, "width_of_hyperbolic_range_eV": 0.0, "absorption_of_a_small_sphere_in_water_um2_per_um3": {"400 to 700 nm": 23, "700 to 1350 nm": 3.9}, "mean_interband_ε2_from_800_to_2500_nm": 48}, "structure": {"cell": {"a": 4.221, "b": 8.51, "c": 12.019}, "sites": [["Sc", "2a", 0, 0, 0], ["Sc", "4i", 0, 0, 0.2919], ["Cu", "2d", 0.5, 0, 0.5], ["Cu", "4h", 0, 0.1639, 0.5], ["Zn", "8l", 0, 0.2872, 0.1309], ["Zn", "8l", 0, 0.358, 0.3448]], "relaxed_in": "r²SCAN", "starting_structure": "a calculated one from the Alexandria database"}, "ground_state": {"method": "r²SCAN", "program": "dft", "energy_above_hull_meV_per_atom": 44, "magnetic_order": "none"}, "notes_on_the_results": {"notes": ["The free electrons' plasma energy is 4.20 eV (4.7 along a, 3.9 along b and 3.9 along c). The plasmon is given for light polarised along a, where the crystal conducts best. That polarisation's ε₁ first rises through zero at 2.33 eV, but with an ε₂ of 7.5 that is too damped to count as a plasmon. The lowest zero that is sharp, or has little loss, is the plasmon at 13.19 eV.", "Up to 8 eV, the mean ε₂ of the transitions between bands has a local peak of 12 at 4.2 eV. For light polarised along a, the ε₂ of the transitions between bands is already over 1 at 0.3 eV, the lowest energy that is looked at, so no onset is given. A clear window, in which it stays under 1 just above the plasmon, is looked for only where the plasmon lies under 5 eV.", "At 633 nm, depending on the polarisation, it reflects 62% along a, 67% along b and 69% along c, a contrast of 7 points.", "Between 0.5 and 5 eV, a small sphere of it in water absorbs with its most prominent peak at 2.79 eV, where its cross-section for each volume is 33 μm² per μm³ and ε is −2.7 + 6.0i for the polarisation that absorbs most. By 5 eV that cross-section has risen further, to 63. The sphere's plasmon needs ε₁ near −3.5 and a small ε₂.", "From 2.34 eV to 4.22 eV, ε₁ is negative for one polarisation and positive for another. But to count as hyperbolic it has to be larger in size than ε₂ in both, and no such range is 0.05 eV wide. Within that stretch it comes nearest at 3.11 eV, where ε is 4.1 + 9.5i along a, −3.9 + 8.9i along b and 0.99 + 7.3i along c."]}, "run_times": {"this_property": ["r²SCAN single point with independent-particle optics (14 atoms, 288 k-points, 144-point k-mesh for the optics, 177 bands, k·p interpolation between the k-points): 3.6 min on 4 vCPUs (Intel Xeon)."]}}